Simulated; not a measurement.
{"formula": "ScFeGa", "space_group": "Amm2", "property": "Bader charges", "method": {"name": "r²SCAN, with Bader's analysis of the density", "program": "our DFT code", "known_error": "In our tests on over 100 crystals, our DFT code's and VASP's mean charges of an element differed by 0.01 e in the median, and by about 0.3 e at most, in perchlorates, where our DFT code's match a calculation with all the electrons."}, "notes": ["Sites are numbered by element in the order of the structure's list, and are given only where an element's atoms differ by 0.05 e or more.", "A Bader charge is not an oxidation state: in a salt it's usually smaller, and in an alloy it also counts how the atoms share the space.", "Our own script averages the atoms' charges, and gives any maximum of the density on a bond between two like atoms of a non-metal or metalloid to those atoms.", "Electrons between the atoms, as in an electride, count as an atom's unless the density has a maximum there.", "The remaining notes are on the crystal's structure and ground state.", "r²SCAN puts the magnetic metals Cr, Fe and Co too low in energy beside many of their compounds, so one that has been made can seem unstable, most of all where that element is among its competing phases.", "r²SCAN can give a metal moments that are too large, or that the real one lacks, and can choose the wrong order."], "values": {"mean_charges_e": {"Sc": 1.44, "Fe": -0.65, "Ga": -0.79}, "charges_of_unlike_sites_e": {"Fe1": -0.68, "Fe2": -0.5, "Fe3": -0.71}, "mean_basin_volumes_Å3": {"Sc": 11.7, "Fe": 16.8, "Ga": 19.0}}, "structure": {"cell": {"a": 8.4, "b": 5.154, "c": 8.773}, "sites": [["Sc", "4c", 0.1769, 0, 0], ["Sc", "4c", 0.3058, 0, 0.3381], ["Fe", "2a", 0, 0, 0.4994], ["Fe", "2b", 0.5, 0, 0.838], ["Fe", "4d", 0, 0.2351, 0.256], ["Ga", "4c", 0.2401, 0, 0.6773], ["Ga", "4e", 0.5, 0.2439, 0.0825]], "relaxed_in": "r²SCAN", "starting_structure": "a guess, made by putting other elements into another crystal's structure, and relaxing or resizing it with learned potentials"}, "ground_state": {"method": "r²SCAN", "program": "our DFT code", "energy_above_hull_meV_per_atom": 37, "magnetic_order": "ferromagnetic"}, "run_times": {"this_property": ["Our DFT code, r²SCAN single point with Bader charges (12 atoms, 512 k-points, spin-polarised): 37 s on 16 vCPUs (AMD EPYC)."]}}